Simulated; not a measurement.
{"material": "amorphous Ba₀.₈Hf₀.₂O₁.₂ on 4H-SiC", "family": "amorphous insulators on GaN and silicon carbide", "design": {"channel": "4H-SiC", "host": "Ba", "guest": "Hf", "share": 0.2, "nitrogen": 0}, "what": "one periodic stack of amorphous Ba₀.₈Hf₀.₂O₁.₂ and 4H-SiC(0001), with two interfaces", "formula": "Ba32Hf8C120H24O60Si120", "method": "Quenched from the melt with the learned potential PET-MAD, and partly relaxed in r²SCAN with the channel's inner planes held. The barriers use this stack's line-up, HSE06 edges for the channel, and dielectric-dependent PBE0 edges for the vibrating glass. The channel is two mirrored halves, whose backs are capped with hydrogen and face each other across a gap.", "check_against_measurements": {"summary": "Barriers for holes were compared with 18 photoemission values from three groups, mostly of simple oxides on GaN. A change of insulator within one group's values was 0.63 eV off, against 1.03 eV for predicting no change, but among the metal oxides alone it was hardly better than predicting no change. Barriers for electrons failed the same check (1.6 eV off, no better than no change), and oxynitrides, the interface's own dipole and the other properties are unchecked.", "properties": {"barrier for holes": {"bar": "missed, with an error in a change of 0.63 eV, where 0.5 was allowed and predicting no change gives 1.03", "least_change_taken_as_resolved": "0.65 eV"}}, "failed": {"barrier for electrons": "an error in a change of 1.63 eV, against a bar of 0.50 and 1.60 for predicting no change"}}, "known_limit": "Against 12 measured cases on GaN and SiC, ten of this method's conduction edges were within about 0.8 eV, as often high as low. MgO's was about 3 eV too low, and that of an oxide of Al and Ti 1.5 eV too high. So a change in the barrier for electrons between insulators was no better than predicting none.", "caveats": ["By our own rule, a cell is partly crystallised if its cations' strongest Bragg peak is over half a perfect crystal's. Glassy ones have 0.15 to 0.4 of it, and some lie between.", "The hybrid's gaps of these glasses can miss those of real films by about 2 eV either way. Silica's is 9.9 eV against a measured 8.9 (Afanas'ev and Stesmans, 2000), and MgO's barriers on GaN are 2.3 eV for holes and 0.1 for electrons, against a measured 1.2 and 2.8 (Supardan and colleagues, 2019)."], "quench_ps": 13.8, "partly_crystallised": false, "strongest_bragg_peak_of_the_cations": 0.271, "barriers_ev": {"electrons": 0.196, "holes": 0.888}, "r2scan_gap_at_one_k_point_ev": 1.715, "largest_force_left_ev_angstrom": 0.094, "structure_from_learned_potential": {"lattice_angstrom": [[9.228, 5.328, 0.0], [-9.228, 5.328, 0.0], [0.0, 0.0, 50.019]], "sites_fractional": [["Si", 0.9996, 0.501, 0.537], ["Si", 0.1609, 0.8319, 0.5488], ["Si", 0.0033, 0.0035, 0.5496], ["Si", 0.17, 0.3336, 0.5493], ["Si", 0.3314, 0.6646, 0.55], ["Si", 0.3329, 0.1653, 0.5506], ["Si", 0.5022, 0.499, 0.5496], ["Si", 0.6637, 0.8278, 0.5508], ["Si", 0.4984, 0.9963, 0.5493], ["Si", 0.6785, 0.3308, 0.5499], ["Si", 0.8325, 0.664, 0.5488], ["Si", 0.8304, 0.1628, 0.54], ["C", 0.1675, 0.6676, 0.5347], ["C", 0.3316, 0.9979, 0.5365], ["C", 0.1686, 0.1679, 0.5358], ["C", 0.3334, 0.4994, 0.5361], ["C", 0.499, 0.8304, 0.5365], ["C", 0.5057, 0.3306, 0.5376], ["C", 0.6672, 0.6659, 0.5359], ["C", 0.833, 0.9969, 0.5361], ["C", 0.6645, 0.1629, 0.5344], ["C", 0.8321, 0.4987, 0.5339], ["C", 0.9974, 0.8342, 0.5358], ["C", 0.0002, 0.3317, 0.5353], ["Si", 0.1685, 0.6687, 0.4967], ["Si", 0.3327, 1.0, 0.4985], ["Si", 0.1683, 0.167, 0.4982], ["Si", 0.3344, 0.5001, 0.4984], ["Si", 0.4997, 0.832, 0.4986], ["Si", 0.5007, 0.3325, 0.4989], ["Si", 0.6662, 0.6668, 0.4983], ["Si", 0.8326, 0.9978, 0.4973], ["Si", 0.6646, 0.1655, 0.4968], ["Si", 0.8313, 0.5002, 0.4963], ["Si", 0.9997, 0.8344, 0.4982], ["Si", 0.0009, 0.3326, 0.496], ["C", 0.1667, 0.5, 0.4851], ["C", 0.3333, 0.8333, 0.4851], ["C", 0.1667, 1.0, 0.4851], ["C", 0.3333, 0.3333, 0.4851], ["C", 0.5, 0.6667, 0.4851], ["C", 0.5, 0.1667, 0.4851], ["C", 0.6667, 0.5, 0.4851], ["C", 0.8333, 0.8333, 0.4851], ["C", 0.6667, 1.0, 0.4851], ["C", 0.8333, 0.3333, 0.4851], ["C", 0.0, 0.6667, 0.4851], ["C", 0.0, 0.1667, 0.4851], ["Si", 0.1667, 0.5, 0.4472], ["Si", 0.3333, 0.8333, 0.4472], ["Si", 0.1667, 1.0, 0.4472], ["Si", 0.3333, 0.3333, 0.4472], ["Si", 0.5, 0.6667, 0.4472], ["Si", 0.5, 0.1667, 0.4472], ["Si", 0.6667, 0.5, 0.4472], ["Si", 0.8333, 0.8333, 0.4472], ["Si", 0.6667, 1.0, 0.4472], ["Si", 0.8333, 0.3333, 0.4472], ["Si", 0.0, 0.6667, 0.4472], ["Si", 0.0, 0.1667, 0.4472], ["C", 0.1667, 0.6667, 0.4346], ["C", 0.3333, 0.0, 0.4346], ["C", 0.1667, 0.1667, 0.4346], ["C", 0.3333, 0.5, 0.4346], ["C", 0.5, 0.8333, 0.4346], ["C", 0.5, 0.3333, 0.4346], ["C", 0.6667, 0.6667, 0.4346], ["C", 0.8333, 0.0, 0.4346], ["C", 0.6667, 0.1667, 0.4346], ["C", 0.8333, 0.5, 0.4346], ["C", 0.0, 0.8333, 0.4346], ["C", 0.0, 0.3333, 0.4346], ["Si", 0.1667, 0.6667, 0.3968], ["Si", 0.3333, 0.0, 0.3968], ["Si", 0.1667, 0.1667, 0.3968], ["Si", 0.3333, 0.5, 0.3968], ["Si", 0.5, 0.8333, 0.3968], ["Si", 0.5, 0.3333, 0.3968], ["Si", 0.6667, 0.6667, 0.3968], ["Si", 0.8333, 0.0, 0.3968], ["Si", 0.6667, 0.1667, 0.3968], ["Si", 0.8333, 0.5, 0.3968], ["Si", 0.0, 0.8333, 0.3968], ["Si", 0.0, 0.3333, 0.3968], ["C", 1.0, 0.5, 0.3844], ["C", 0.1667, 0.8333, 0.3844], ["C", 0.0, 0.0, 0.3844], ["C", 0.1667, 0.3333, 0.3844], ["C", 0.3333, 0.6667, 0.3844], ["C", 0.3333, 0.1667, 0.3844], ["C", 0.5, 0.5, 0.3844], ["C", 0.6667, 0.8333, 0.3844], ["C", 0.5, 1.0, 0.3844], ["C", 0.6667, 0.3333, 0.3844], ["C", 0.8333, 0.6667, 0.3844], ["C", 0.8333, 0.1667, 0.3844], ["Si", 1.0, 0.5, 0.3465], ["Si", 0.1667, 0.8333, 0.3465], ["Si", 0.0, 0.0, 0.3465], ["Si", 0.1667, 0.3333, 0.3465], ["Si", 0.3333, 0.6667, 0.3465], ["Si", 0.3333, 0.1667, 0.3465], ["Si", 0.5, 0.5, 0.3465], ["Si", 0.6667, 0.8333, 0.3465], ["Si", 0.5, 1.0, 0.3465], ["Si", 0.6667, 0.3333, 0.3465], ["Si", 0.8333, 0.6667, 0.3465], ["Si", 0.8333, 0.1667, 0.3465], ["C", 0.1667, 0.6667, 0.3339], ["C", 0.3333, 0.0, 0.3339], ["C", 0.1667, 0.1667, 0.3339], ["C", 0.3333, 0.5, 0.3339], ["C", 0.5, 0.8333, 0.3339], ["C", 0.5, 0.3333, 0.3339], ["C", 0.6667, 0.6667, 0.3339], ["C", 0.8333, 0.0, 0.3339], ["C", 0.6667, 0.1667, 0.3339], ["C", 0.8333, 0.5, 0.3339], ["C", 0.0, 0.8333, 0.3339], ["C", 0.0, 0.3333, 0.3339], ["H", 0.1667, 0.6667, 0.3125], ["H", 0.3333, 0.0, 0.3125], ["H", 0.1667, 0.1667, 0.3125], ["H", 0.3333, 0.5, 0.3125], ["H", 0.5, 0.8333, 0.3125], ["H", 0.5, 0.3333, 0.3125], ["H", 0.6667, 0.6667, 0.3125], ["H", 0.8333, 0.0, 0.3125], ["H", 0.6667, 0.1667, 0.3125], ["H", 0.8333, 0.5, 0.3125], ["H", 0.0, 0.8333, 0.3125], ["H", 0.0, 0.3333, 0.3125], ["Si", 0.9957, 0.4965, 0.9974], ["Si", 0.1696, 0.8417, 0.9983], ["Si", 0.0004, 0.0023, 0.0094], ["Si", 0.1591, 0.3298, 0.9977], ["Si", 0.3366, 0.666, 0.9966], ["Si", 0.3341, 0.1697, 0.9988], ["Si", 0.5089, 0.5035, 0.9996], ["Si", 0.6732, 0.8333, 0.9997], ["Si", 0.4981, 0.9965, 0.9976], ["Si", 0.6653, 0.3315, 0.0082], ["Si", 0.8351, 0.6712, 0.0006], ["Si", 0.8327, 0.1664, 0.9982], ["C", 0.1659, 0.6677, 0.0098], ["C", 0.3357, 0.0035, 0.0119], ["C", 0.1682, 0.1694, 0.0127], ["C", 0.3333, 0.4969, 0.0104], ["C", 0.5022, 0.8325, 0.0112], ["C", 0.4992, 0.3332, 0.0134], ["C", 0.6697, 0.6681, 0.0137], ["C", 0.8339, 0.0036, 0.0136], ["C", 0.6658, 0.164, 0.0121], ["C", 0.8331, 0.501, 0.0125], ["C", 0.002, 0.8352, 0.0136], ["C", 0.9972, 0.3334, 0.0118], ["Si", 0.1675, 0.6668, 0.0488], ["Si", 0.3339, 0.0001, 0.0496], ["Si", 0.168, 0.1684, 0.051], ["Si", 0.3331, 0.5003, 0.0491], ["Si", 0.4992, 0.8321, 0.0493], ["Si", 0.4992, 0.3332, 0.0512], ["Si", 0.6664, 0.6669, 0.0506], ["Si", 0.8325, 0.0008, 0.0513], ["Si", 0.6663, 0.1651, 0.0507], ["Si", 0.8341, 0.5007, 0.0509], ["Si", 0.0006, 0.8329, 0.0514], ["Si", 0.0001, 0.3341, 0.0496], ["C", 0.1667, 0.5, 0.0628], ["C", 0.3333, 0.8333, 0.0628], ["C", 0.1667, 1.0, 0.0628], ["C", 0.3333, 0.3333, 0.0628], ["C", 0.5, 0.6667, 0.0628], ["C", 0.5, 0.1667, 0.0628], ["C", 0.6667, 0.5, 0.0628], ["C", 0.8333, 0.8333, 0.0628], ["C", 0.6667, 1.0, 0.0628], ["C", 0.8333, 0.3333, 0.0628], ["C", 0.0, 0.6667, 0.0628], ["C", 0.0, 0.1667, 0.0628], ["Si", 0.1667, 0.5, 0.1007], ["Si", 0.3333, 0.8333, 0.1007], ["Si", 0.1667, 1.0, 0.1007], ["Si", 0.3333, 0.3333, 0.1007], ["Si", 0.5, 0.6667, 0.1007], ["Si", 0.5, 0.1667, 0.1007], ["Si", 0.6667, 0.5, 0.1007], ["Si", 0.8333, 0.8333, 0.1007], ["Si", 0.6667, 1.0, 0.1007], ["Si", 0.8333, 0.3333, 0.1007], ["Si", 0.0, 0.6667, 0.1007], ["Si", 0.0, 0.1667, 0.1007], ["C", 0.1667, 0.6667, 0.1133], ["C", 0.3333, 0.0, 0.1133], ["C", 0.1667, 0.1667, 0.1133], ["C", 0.3333, 0.5, 0.1133], ["C", 0.5, 0.8333, 0.1133], ["C", 0.5, 0.3333, 0.1133], ["C", 0.6667, 0.6667, 0.1133], ["C", 0.8333, 0.0, 0.1133], ["C", 0.6667, 0.1667, 0.1133], ["C", 0.8333, 0.5, 0.1133], ["C", 0.0, 0.8333, 0.1133], ["C", 0.0, 0.3333, 0.1133], ["Si", 0.1667, 0.6667, 0.151], ["Si", 0.3333, 0.0, 0.151], ["Si", 0.1667, 0.1667, 0.151], ["Si", 0.3333, 0.5, 0.151], ["Si", 0.5, 0.8333, 0.151], ["Si", 0.5, 0.3333, 0.151], ["Si", 0.6667, 0.6667, 0.151], ["Si", 0.8333, 0.0, 0.151], ["Si", 0.6667, 0.1667, 0.151], ["Si", 0.8333, 0.5, 0.151], ["Si", 0.0, 0.8333, 0.151], ["Si", 0.0, 0.3333, 0.151], ["C", 1.0, 0.5, 0.1635], ["C", 0.1667, 0.8333, 0.1635], ["C", 0.0, 0.0, 0.1635], ["C", 0.1667, 0.3333, 0.1635], ["C", 0.3333, 0.6667, 0.1635], ["C", 0.3333, 0.1667, 0.1635], ["C", 0.5, 0.5, 0.1635], ["C", 0.6667, 0.8333, 0.1635], ["C", 0.5, 1.0, 0.1635], ["C", 0.6667, 0.3333, 0.1635], ["C", 0.8333, 0.6667, 0.1635], ["C", 0.8333, 0.1667, 0.1635], ["Si", 1.0, 0.5, 0.2014], ["Si", 0.1667, 0.8333, 0.2014], ["Si", 0.0, 0.0, 0.2014], ["Si", 0.1667, 0.3333, 0.2014], ["Si", 0.3333, 0.6667, 0.2014], ["Si", 0.3333, 0.1667, 0.2014], ["Si", 0.5, 0.5, 0.2014], ["Si", 0.6667, 0.8333, 0.2014], ["Si", 0.5, 1.0, 0.2014], ["Si", 0.6667, 0.3333, 0.2014], ["Si", 0.8333, 0.6667, 0.2014], ["Si", 0.8333, 0.1667, 0.2014], ["C", 0.1667, 0.6667, 0.214], ["C", 0.3333, 0.0, 0.214], ["C", 0.1667, 0.1667, 0.214], ["C", 0.3333, 0.5, 0.214], ["C", 0.5, 0.8333, 0.214], ["C", 0.5, 0.3333, 0.214], ["C", 0.6667, 0.6667, 0.214], ["C", 0.8333, 0.0, 0.214], ["C", 0.6667, 0.1667, 0.214], ["C", 0.8333, 0.5, 0.214], ["C", 0.0, 0.8333, 0.214], ["C", 0.0, 0.3333, 0.214], ["H", 0.1667, 0.6667, 0.2354], ["H", 0.3333, 0.0, 0.2354], ["H", 0.1667, 0.1667, 0.2354], ["H", 0.3333, 0.5, 0.2354], ["H", 0.5, 0.8333, 0.2354], ["H", 0.5, 0.3333, 0.2354], ["H", 0.6667, 0.6667, 0.2354], ["H", 0.8333, 0.0, 0.2354], ["H", 0.6667, 0.1667, 0.2354], ["H", 0.8333, 0.5, 0.2354], ["H", 0.0, 0.8333, 0.2354], ["H", 0.0, 0.3333, 0.2354], ["Ba", 0.1336, 0.6694, 0.7951], ["O", 0.997, 0.1827, 0.6314], ["Ba", 0.2373, 0.6165, 0.7228], ["O", 0.5748, 0.9239, 0.8405], ["O", 0.8072, 0.5732, 0.8735], ["O", 0.7573, 0.7176, 0.9124], ["Ba", 0.8451, 0.1218, 0.7246], ["O", 0.8925, 0.1153, 0.8391], ["O", 0.8347, 0.6366, 0.5801], ["O", 0.0413, 0.6806, 0.7437], ["Ba", 0.0226, 0.5442, 0.5987], ["Ba", 0.6755, 0.4633, 0.805], ["O", 0.698, 0.7043, 0.7943], ["O", 0.8154, 0.1477, 0.9667], ["Ba", 0.3478, 0.4441, 0.937], ["Ba", 0.3202, 0.9419, 0.615], ["O", 0.9369, 0.9596, 0.7021], ["O", 0.907, 0.4647, 0.8222], ["O", 0.6037, 0.9104, 0.7071], ["Ba", 0.9523, 0.9112, 0.9428], ["O", 0.5179, 0.3904, 0.9061], ["Ba", 0.4825, 0.6528, 0.8228], ["O", 0.8597, 0.6841, 0.9691], ["Ba", 0.7123, 0.7281, 0.6851], ["O", 0.3525, 0.4672, 0.7372], ["O", 0.5151, 0.0131, 0.581], ["Ba", 0.1258, 0.8466, 0.6751], ["O", 0.49, 0.1848, 0.8155], ["Hf", 0.2987, 0.1521, 0.803], ["O", 0.787, 0.2805, 0.8689], ["Ba", 0.8986, 0.9507, 0.8039], ["O", 0.9491, 0.4113, 0.7064], ["O", 0.5362, 0.4846, 0.8492], ["O", 0.7117, 0.8418, 0.9689], ["O", 0.3122, 0.3374, 0.6323], ["O", 0.6329, 0.8578, 0.6475], ["O", 0.7537, 0.0073, 0.7698], ["Hf", 0.8762, 0.4875, 0.7342], ["Hf", 0.7327, 0.0716, 0.867], ["O", 0.7271, 0.3288, 0.5805], ["Ba", 0.7302, 0.4825, 0.9403], ["O", 0.3411, 0.6612, 0.9641], ["O", 0.3069, 0.662, 0.5817], ["O", 0.1978, 0.1134, 0.8378], ["O", 0.5495, 0.0253, 0.8922], ["O", 0.1431, 0.8104, 0.5805], ["Ba", 0.5117, 0.2267, 0.8648], ["O", 0.4081, 0.3524, 0.7842], ["O", 0.0998, 0.7116, 0.8486], ["O", 0.1263, 0.1729, 0.7772], ["O", 0.6731, 0.8342, 0.5828], ["Ba", 0.5171, 0.9873, 0.7913], ["Hf", 0.5512, 0.9453, 0.6709], ["Ba", 0.5972, 0.7344, 0.7517], ["Ba", 0.1429, 0.3097, 0.8536], ["O", 0.7416, 0.3441, 0.7604], ["O", 0.1338, 0.3065, 0.9659], ["Ba", 0.4467, 0.6233, 0.6185], ["Hf", 0.6082, 0.5738, 0.8857], ["Hf", 0.1541, 0.1865, 0.6101], ["Ba", 0.005, 0.8664, 0.871], ["Hf", 0.9396, 0.5083, 0.8612], ["Ba", 0.3358, 0.7892, 0.8727], ["Ba", 0.5976, 0.8645, 0.929], ["Hf", 0.2386, 0.3917, 0.7728], ["O", 0.0754, 0.4978, 0.8892], ["O", 0.2114, 0.4463, 0.8105], ["O", 0.002, 0.0183, 0.5817], ["O", 0.3432, 0.8266, 0.6672], ["Ba", 0.8753, 0.8002, 0.6171], ["O", 0.7393, 0.5186, 0.7125], ["O", 0.4661, 0.6433, 0.8917], ["O", 0.6275, 0.1383, 0.6539], ["O", 0.2789, 0.1041, 0.7086], ["O", 0.3819, 0.7112, 0.7753], ["O", 0.146, 0.0224, 0.6361], ["Ba", 0.1507, 0.6791, 0.9347], ["O", 0.3187, 0.1628, 0.5831], ["O", 0.5016, 0.5011, 0.5814], ["O", 0.1638, 0.8657, 0.9665], ["Ba", 0.096, 0.9558, 0.7413], ["O", 0.9695, 0.4817, 0.9652], ["Ba", 0.8079, 0.4277, 0.665], ["Ba", 0.148, 0.195, 0.6752], ["Ba", 0.5521, 0.3556, 0.6144], ["O", 0.6867, 0.5704, 0.647], ["O", 0.0758, 0.4228, 0.7588], ["Ba", 0.9409, 0.2758, 0.9271], ["O", 0.841, 0.0446, 0.8972], ["O", 0.3354, 0.1963, 0.9674], ["O", 0.2508, 0.9708, 0.7846], ["O", 0.1757, 0.8922, 0.9048], ["O", 0.5403, 0.5039, 0.9682], ["O", 0.1486, 0.3296, 0.5812], ["Ba", 0.479, 0.3099, 0.7326], ["Ba", 0.8917, 0.2674, 0.7946], ["O", 0.0147, 0.6476, 0.6404], ["Ba", 0.7522, 0.0786, 0.6098], ["Ba", 0.389, 0.0766, 0.9312], ["O", 0.4981, 0.9956, 0.9657]]}, "structure_after_r2scan": {"lattice_angstrom": [[9.228, 5.328, 0.0], [-9.228, 5.328, 0.0], [0.0, 0.0, 50.019]], "sites_fractional": [["Si", 0.999, 0.5007, 0.538], ["Si", 0.1599, 0.8315, 0.5486], ["Si", 0.0023, 0.003, 0.5493], ["Si", 0.1689, 0.3332, 0.5489], ["Si", 0.3303, 0.6645, 0.5499], ["Si", 0.3316, 0.1652, 0.5505], ["Si", 0.5015, 0.4992, 0.5496], ["Si", 0.6628, 0.8284, 0.5506], ["Si", 0.4969, 0.996, 0.5493], ["Si", 0.6773, 0.3309, 0.5498], ["Si", 0.8319, 0.6643, 0.5487], ["Si", 0.8299, 0.1631, 0.5398], ["C", 0.1667, 0.6671, 0.5346], ["C", 0.3308, 0.9981, 0.5365], ["C", 0.1677, 0.1677, 0.5357], ["C", 0.333, 0.4994, 0.5362], ["C", 0.498, 0.8305, 0.5365], ["C", 0.5044, 0.3307, 0.5376], ["C", 0.6665, 0.666, 0.5359], ["C", 0.8321, 0.9973, 0.536], ["C", 0.6637, 0.1627, 0.5346], ["C", 0.8319, 0.4986, 0.534], ["C", 0.9967, 0.8341, 0.5356], ["C", 0.9999, 0.3318, 0.5347], ["Si", 0.1679, 0.6683, 0.4968], ["Si", 0.3323, 0.9998, 0.4986], ["Si", 0.1683, 0.1669, 0.4982], ["Si", 0.3345, 0.5, 0.4985], ["Si", 0.4993, 0.8317, 0.4987], ["Si", 0.5007, 0.3325, 0.4991], ["Si", 0.6661, 0.6668, 0.4985], ["Si", 0.8323, 0.998, 0.4973], ["Si", 0.6644, 0.1652, 0.4969], ["Si", 0.8316, 0.5003, 0.4965], ["Si", 0.9996, 0.8344, 0.4982], ["Si", 0.0009, 0.3327, 0.4958], ["C", 0.1667, 0.5, 0.4851], ["C", 0.3333, 0.8333, 0.4851], ["C", 0.1667, 1.0, 0.4851], ["C", 0.3333, 0.3333, 0.4851], ["C", 0.5, 0.6667, 0.4851], ["C", 0.5, 0.1667, 0.4851], ["C", 0.6667, 0.5, 0.4851], ["C", 0.8333, 0.8333, 0.4851], ["C", 0.6667, 1.0, 0.4851], ["C", 0.8333, 0.3333, 0.4851], ["C", 0.0, 0.6667, 0.4851], ["C", 0.0, 0.1667, 0.4851], ["Si", 0.1667, 0.5, 0.4472], ["Si", 0.3333, 0.8333, 0.4472], ["Si", 0.1667, 1.0, 0.4472], ["Si", 0.3333, 0.3333, 0.4472], ["Si", 0.5, 0.6667, 0.4472], ["Si", 0.5, 0.1667, 0.4472], ["Si", 0.6667, 0.5, 0.4472], ["Si", 0.8333, 0.8333, 0.4472], ["Si", 0.6667, 1.0, 0.4472], ["Si", 0.8333, 0.3333, 0.4472], ["Si", 0.0, 0.6667, 0.4472], ["Si", 0.0, 0.1667, 0.4472], ["C", 0.1667, 0.6667, 0.4346], ["C", 0.3333, 0.0, 0.4346], ["C", 0.1667, 0.1667, 0.4346], ["C", 0.3333, 0.5, 0.4346], ["C", 0.5, 0.8333, 0.4346], ["C", 0.5, 0.3333, 0.4346], ["C", 0.6667, 0.6667, 0.4346], ["C", 0.8333, 0.0, 0.4346], ["C", 0.6667, 0.1667, 0.4346], ["C", 0.8333, 0.5, 0.4346], ["C", 0.0, 0.8333, 0.4346], ["C", 0.0, 0.3333, 0.4346], ["Si", 0.1667, 0.6667, 0.3968], ["Si", 0.3333, 0.0, 0.3968], ["Si", 0.1667, 0.1667, 0.3968], ["Si", 0.3333, 0.5, 0.3968], ["Si", 0.5, 0.8333, 0.3968], ["Si", 0.5, 0.3333, 0.3968], ["Si", 0.6667, 0.6667, 0.3968], ["Si", 0.8333, 0.0, 0.3968], ["Si", 0.6667, 0.1667, 0.3968], ["Si", 0.8333, 0.5, 0.3968], ["Si", 0.0, 0.8333, 0.3968], ["Si", 0.0, 0.3333, 0.3968], ["C", 1.0, 0.5, 0.3844], ["C", 0.1667, 0.8333, 0.3844], ["C", 0.0, 0.0, 0.3844], ["C", 0.1667, 0.3333, 0.3844], ["C", 0.3333, 0.6667, 0.3844], ["C", 0.3333, 0.1667, 0.3844], ["C", 0.5, 0.5, 0.3844], ["C", 0.6667, 0.8333, 0.3844], ["C", 0.5, 1.0, 0.3844], ["C", 0.6667, 0.3333, 0.3844], ["C", 0.8333, 0.6667, 0.3844], ["C", 0.8333, 0.1667, 0.3844], ["Si", 1.0, 0.5, 0.3465], ["Si", 0.1667, 0.8333, 0.3465], ["Si", 0.0, 0.0, 0.3465], ["Si", 0.1667, 0.3333, 0.3465], ["Si", 0.3333, 0.6667, 0.3465], ["Si", 0.3333, 0.1667, 0.3465], ["Si", 0.5, 0.5, 0.3465], ["Si", 0.6667, 0.8333, 0.3465], ["Si", 0.5, 1.0, 0.3465], ["Si", 0.6667, 0.3333, 0.3465], ["Si", 0.8333, 0.6667, 0.3465], ["Si", 0.8333, 0.1667, 0.3465], ["C", 0.1667, 0.6667, 0.3339], ["C", 0.3333, 0.0, 0.3339], ["C", 0.1667, 0.1667, 0.3339], ["C", 0.3333, 0.5, 0.3339], ["C", 0.5, 0.8333, 0.3339], ["C", 0.5, 0.3333, 0.3339], ["C", 0.6667, 0.6667, 0.3339], ["C", 0.8333, 0.0, 0.3339], ["C", 0.6667, 0.1667, 0.3339], ["C", 0.8333, 0.5, 0.3339], ["C", 0.0, 0.8333, 0.3339], ["C", 0.0, 0.3333, 0.3339], ["H", 0.1667, 0.6667, 0.3125], ["H", 0.3333, 0.0, 0.3125], ["H", 0.1667, 0.1667, 0.3125], ["H", 0.3333, 0.5, 0.3125], ["H", 0.5, 0.8333, 0.3125], ["H", 0.5, 0.3333, 0.3125], ["H", 0.6667, 0.6667, 0.3125], ["H", 0.8333, 0.0, 0.3125], ["H", 0.6667, 0.1667, 0.3125], ["H", 0.8333, 0.5, 0.3125], ["H", 0.0, 0.8333, 0.3125], ["H", 0.0, 0.3333, 0.3125], ["Si", 0.9949, 0.4951, 0.9977], ["Si", 0.1689, 0.8425, 0.9983], ["Si", 0.0002, 0.0023, 0.0085], ["Si", 0.16, 0.3305, 0.9976], ["Si", 0.3354, 0.6671, 0.9965], ["Si", 0.3351, 0.1703, 0.9988], ["Si", 0.507, 0.5041, 0.9998], ["Si", 0.6725, 0.8326, 0.9994], ["Si", 0.4978, 0.9983, 0.9977], ["Si", 0.6654, 0.3316, 0.0085], ["Si", 0.8341, 0.6697, 0.0005], ["Si", 0.8327, 0.1663, 0.9983], ["C", 0.1652, 0.668, 0.0097], ["C", 0.3353, 0.0035, 0.012], ["C", 0.1681, 0.1693, 0.0125], ["C", 0.3328, 0.4983, 0.0105], ["C", 0.5019, 0.8332, 0.0109], ["C", 0.4997, 0.3342, 0.0135], ["C", 0.6691, 0.6679, 0.0136], ["C", 0.8334, 0.0028, 0.0134], ["C", 0.6657, 0.1641, 0.0123], ["C", 0.8333, 0.5006, 0.0128], ["C", 0.001, 0.835, 0.0134], ["C", 0.9978, 0.3329, 0.0119], ["Si", 0.1673, 0.6668, 0.0486], ["Si", 0.3338, 1.0, 0.0495], ["Si", 0.1675, 0.1677, 0.0508], ["Si", 0.3329, 0.5005, 0.0489], ["Si", 0.4992, 0.8322, 0.049], ["Si", 0.4993, 0.3332, 0.0512], ["Si", 0.6664, 0.6669, 0.0504], ["Si", 0.8329, 0.0007, 0.0511], ["Si", 0.6664, 0.1654, 0.0507], ["Si", 0.8337, 0.5005, 0.051], ["Si", 0.0001, 0.8332, 0.0512], ["Si", 0.0002, 0.3338, 0.0495], ["C", 0.1667, 0.5, 0.0628], ["C", 0.3333, 0.8333, 0.0628], ["C", 0.1667, 1.0, 0.0628], ["C", 0.3333, 0.3333, 0.0628], ["C", 0.5, 0.6667, 0.0628], ["C", 0.5, 0.1667, 0.0628], ["C", 0.6667, 0.5, 0.0628], ["C", 0.8333, 0.8333, 0.0628], ["C", 0.6667, 1.0, 0.0628], ["C", 0.8333, 0.3333, 0.0628], ["C", 0.0, 0.6667, 0.0628], ["C", 0.0, 0.1667, 0.0628], ["Si", 0.1667, 0.5, 0.1007], ["Si", 0.3333, 0.8333, 0.1007], ["Si", 0.1667, 1.0, 0.1007], ["Si", 0.3333, 0.3333, 0.1007], ["Si", 0.5, 0.6667, 0.1007], ["Si", 0.5, 0.1667, 0.1007], ["Si", 0.6667, 0.5, 0.1007], ["Si", 0.8333, 0.8333, 0.1007], ["Si", 0.6667, 1.0, 0.1007], ["Si", 0.8333, 0.3333, 0.1007], ["Si", 0.0, 0.6667, 0.1007], ["Si", 0.0, 0.1667, 0.1007], ["C", 0.1667, 0.6667, 0.1133], ["C", 0.3333, 0.0, 0.1133], ["C", 0.1667, 0.1667, 0.1133], ["C", 0.3333, 0.5, 0.1133], ["C", 0.5, 0.8333, 0.1133], ["C", 0.5, 0.3333, 0.1133], ["C", 0.6667, 0.6667, 0.1133], ["C", 0.8333, 0.0, 0.1133], ["C", 0.6667, 0.1667, 0.1133], ["C", 0.8333, 0.5, 0.1133], ["C", 0.0, 0.8333, 0.1133], ["C", 0.0, 0.3333, 0.1133], ["Si", 0.1667, 0.6667, 0.151], ["Si", 0.3333, 0.0, 0.151], ["Si", 0.1667, 0.1667, 0.151], ["Si", 0.3333, 0.5, 0.151], ["Si", 0.5, 0.8333, 0.151], ["Si", 0.5, 0.3333, 0.151], ["Si", 0.6667, 0.6667, 0.151], ["Si", 0.8333, 0.0, 0.151], ["Si", 0.6667, 0.1667, 0.151], ["Si", 0.8333, 0.5, 0.151], ["Si", 0.0, 0.8333, 0.151], ["Si", 0.0, 0.3333, 0.151], ["C", 1.0, 0.5, 0.1635], ["C", 0.1667, 0.8333, 0.1635], ["C", 0.0, 0.0, 0.1635], ["C", 0.1667, 0.3333, 0.1635], ["C", 0.3333, 0.6667, 0.1635], ["C", 0.3333, 0.1667, 0.1635], ["C", 0.5, 0.5, 0.1635], ["C", 0.6667, 0.8333, 0.1635], ["C", 0.5, 1.0, 0.1635], ["C", 0.6667, 0.3333, 0.1635], ["C", 0.8333, 0.6667, 0.1635], ["C", 0.8333, 0.1667, 0.1635], ["Si", 1.0, 0.5, 0.2014], ["Si", 0.1667, 0.8333, 0.2014], ["Si", 0.0, 0.0, 0.2014], ["Si", 0.1667, 0.3333, 0.2014], ["Si", 0.3333, 0.6667, 0.2014], ["Si", 0.3333, 0.1667, 0.2014], ["Si", 0.5, 0.5, 0.2014], ["Si", 0.6667, 0.8333, 0.2014], ["Si", 0.5, 1.0, 0.2014], ["Si", 0.6667, 0.3333, 0.2014], ["Si", 0.8333, 0.6667, 0.2014], ["Si", 0.8333, 0.1667, 0.2014], ["C", 0.1667, 0.6667, 0.214], ["C", 0.3333, 0.0, 0.214], ["C", 0.1667, 0.1667, 0.214], ["C", 0.3333, 0.5, 0.214], ["C", 0.5, 0.8333, 0.214], ["C", 0.5, 0.3333, 0.214], ["C", 0.6667, 0.6667, 0.214], ["C", 0.8333, 0.0, 0.214], ["C", 0.6667, 0.1667, 0.214], ["C", 0.8333, 0.5, 0.214], ["C", 0.0, 0.8333, 0.214], ["C", 0.0, 0.3333, 0.214], ["H", 0.1667, 0.6667, 0.2354], ["H", 0.3333, 0.0, 0.2354], ["H", 0.1667, 0.1667, 0.2354], ["H", 0.3333, 0.5, 0.2354], ["H", 0.5, 0.8333, 0.2354], ["H", 0.5, 0.3333, 0.2354], ["H", 0.6667, 0.6667, 0.2354], ["H", 0.8333, 0.0, 0.2354], ["H", 0.6667, 0.1667, 0.2354], ["H", 0.8333, 0.5, 0.2354], ["H", 0.0, 0.8333, 0.2354], ["H", 0.0, 0.3333, 0.2354], ["Ba", 0.1438, 0.6763, 0.7946], ["O", 0.9917, 0.1832, 0.6307], ["Ba", 0.2507, 0.6363, 0.7184], ["O", 0.5702, 0.9399, 0.8405], ["O", 0.8003, 0.5838, 0.8639], ["O", 0.7673, 0.6826, 0.9119], ["Ba", 0.8403, 0.1309, 0.7231], ["O", 0.8952, 0.1204, 0.8405], ["O", 0.8341, 0.6376, 0.58], ["O", 0.0562, 0.7016, 0.742], ["Ba", 0.0171, 0.5474, 0.5992], ["Ba", 0.6884, 0.4735, 0.8071], ["O", 0.7193, 0.7226, 0.797], ["O", 0.815, 0.1469, 0.9667], ["Ba", 0.3498, 0.4536, 0.9362], ["Ba", 0.3136, 0.9389, 0.6147], ["O", 0.9312, 0.9689, 0.7019], ["O", 0.9246, 0.4669, 0.8214], ["O", 0.5953, 0.917, 0.707], ["Ba", 0.9391, 0.8924, 0.9405], ["O", 0.5129, 0.3795, 0.9054], ["Ba", 0.4967, 0.6636, 0.8243], ["O", 0.8575, 0.6752, 0.9689], ["Ba", 0.7013, 0.7385, 0.6848], ["O", 0.3681, 0.4895, 0.7334], ["O", 0.5109, 0.0129, 0.5811], ["Ba", 0.1158, 0.8588, 0.6755], ["O", 0.4995, 0.2017, 0.813], ["Hf", 0.3097, 0.1793, 0.7997], ["O", 0.7819, 0.2881, 0.8687], ["Ba", 0.9178, 0.972, 0.8042], ["O", 0.9527, 0.4244, 0.7051], ["O", 0.509, 0.462, 0.8495], ["O", 0.7091, 0.8386, 0.9684], ["O", 0.3058, 0.3393, 0.6317], ["O", 0.6169, 0.866, 0.6475], ["O", 0.7608, 0.0152, 0.7692], ["Hf", 0.8907, 0.5058, 0.7337], ["Hf", 0.7309, 0.0804, 0.8672], ["O", 0.7243, 0.3285, 0.5806], ["Ba", 0.712, 0.4603, 0.9426], ["O", 0.3377, 0.6645, 0.9639], ["O", 0.3046, 0.6622, 0.5816], ["O", 0.2071, 0.1238, 0.8348], ["O", 0.547, 0.0282, 0.893], ["O", 0.1402, 0.8094, 0.5803], ["Ba", 0.4812, 0.2051, 0.8626], ["O", 0.4309, 0.3868, 0.7823], ["O", 0.1043, 0.7169, 0.8479], ["O", 0.1484, 0.2045, 0.7767], ["O", 0.672, 0.8359, 0.5827], ["Ba", 0.5257, 0.0043, 0.791], ["Hf", 0.5383, 0.9531, 0.6714], ["Ba", 0.6235, 0.7434, 0.7528], ["Ba", 0.1575, 0.3245, 0.8528], ["O", 0.7604, 0.362, 0.7602], ["O", 0.1382, 0.3115, 0.9656], ["Ba", 0.447, 0.6239, 0.618], ["Hf", 0.6085, 0.5607, 0.8844], ["Hf", 0.1481, 0.1856, 0.6095], ["Ba", 0.0041, 0.869, 0.8685], ["Hf", 0.9391, 0.5125, 0.8597], ["Ba", 0.3343, 0.7876, 0.8734], ["Ba", 0.5928, 0.8765, 0.9303], ["Hf", 0.2702, 0.4414, 0.7715], ["O", 0.0736, 0.5053, 0.889], ["O", 0.2202, 0.4627, 0.8112], ["O", 0.0003, 0.0167, 0.5814], ["O", 0.3306, 0.8255, 0.6692], ["Ba", 0.8693, 0.8012, 0.6165], ["O", 0.7505, 0.5382, 0.7129], ["O", 0.482, 0.6482, 0.8907], ["O", 0.6126, 0.1449, 0.6539], ["O", 0.2795, 0.1174, 0.7067], ["O", 0.3894, 0.6813, 0.7758], ["O", 0.1425, 0.0257, 0.6356], ["Ba", 0.1375, 0.6774, 0.9354], ["O", 0.3166, 0.1628, 0.5831], ["O", 0.5015, 0.5006, 0.5814], ["O", 0.1625, 0.8688, 0.9666], ["Ba", 0.1015, 0.9758, 0.7408], ["O", 0.9659, 0.4765, 0.9657], ["Ba", 0.7974, 0.4386, 0.6655], ["Ba", 0.1515, 0.212, 0.6744], ["Ba", 0.5442, 0.3502, 0.6144], ["O", 0.6698, 0.5788, 0.6465], ["O", 0.0953, 0.4526, 0.7579], ["Ba", 0.9424, 0.2764, 0.9274], ["O", 0.8311, 0.0425, 0.8981], ["O", 0.3425, 0.2007, 0.9675], ["O", 0.2702, 0.0003, 0.7812], ["O", 0.1697, 0.8938, 0.9038], ["O", 0.5345, 0.506, 0.9682], ["O", 0.1438, 0.3287, 0.5806], ["Ba", 0.4852, 0.3261, 0.7315], ["Ba", 0.9142, 0.2796, 0.7919], ["O", 0.0017, 0.6532, 0.6404], ["Ba", 0.7424, 0.0792, 0.6101], ["Ba", 0.3819, 0.0776, 0.9306], ["O", 0.4989, 0.003, 0.9657]]}, "definitions": "The barrier for holes is the channel's valence edge less the insulator's, and that for electrons is the insulator's conduction edge less the channel's. By our own rule, the glass's valence edge passes over one filled level for every 20 anions, which in oxides usually puts it 0.2 to 0.7 eV under the highest, and with nitrogen can put it further. Its conduction edge passes over up to as many empty levels that are spread over fewer than ten atoms.", "run_times": ["r²SCAN and HSE06 on the channel's crystal (8 atoms): 8 s on 16 vCPUs (Intel Xeon).", "melt, quench and vibrations of the glass with PET-MAD, 6 runs (88 atoms): 1,099 to 1,543 s each on 4 vCPUs (AMD EPYC, Intel Xeon).", "r²SCAN relaxation of the glass in the DFT code, 6 runs (88 atoms): 592 to 990 s each on 16 vCPUs (AMD EPYC).", "levels of the glass in the DFT code, once with HSE06 and twice with dielectric-dependent PBE0, 6 runs (88 atoms): 307 to 771 s each on 16 vCPUs (AMD EPYC, Intel Xeon).", "melt and quench of the insulator on the channel with PET-MAD, 10 runs (268 atoms): 663 to 1,991 s each on 16 vCPUs (AMD EPYC, Intel Xeon).", "r²SCAN relaxation of the stack in the DFT code, 10 runs (364 atoms): 347 to 569 s each on 16 vCPUs (AMD EPYC, Intel Xeon)."]}